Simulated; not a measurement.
{"formula": "Rb2NaNbOF5", "space_group": "I4mm", "property": "electric field gradients and quadrupole couplings", "method": {"name": "r²SCAN", "program": "dft", "known_error": "In our tests on 74 crystals, none a known magnet or with a U, 83 quadrupole couplings lay typically 10% from the measured ones, but small ones can be far off, and in four salts with nearly degenerate d orbitals Fe's Mössbauer splittings were mostly 1.6 to 3 times too large."}, "notes": ["The gradients are for atoms at rest. Vzz is the tensor's principal value of largest size. A coupling is the size of eQVzz/h, for the isotope's tabulated quadrupole moment Q (Stone, IAEA, INDC(NDS)-0833, 2021). A site's number counts its element's sites in the structure's order.", "The gradients are those of the magnetic state, whose order, uneven filling of the orbitals or slight distortion can give a site a gradient or an asymmetry that the structure's symmetry forbids. Where it makes a site's atoms differ, the largest is given. An NQR line leaves out the hyperfine field of that order, which would split it.", "The remaining notes are on the crystal's structure and ground state.", "r²SCAN can choose the wrong magnetic order, or give one to a crystal that really has none."], "caution": "The crystal's structure or ground state is in some doubt; see the notes after the results.", "values": {"sites": {"Rb": {"Vzz_1e21_V_per_m2": -1.44, "asymmetry": 0.61, "isotope": "87Rb", "quadrupole_coupling_size_MHz": 4.65, "highest_NQR_line_MHz": 2.46}, "Na": {"Vzz_1e21_V_per_m2": -0.31, "asymmetry": 0.01, "Vzz_axis": "along c (along its bonds to F and O)", "isotope": "23Na", "quadrupole_coupling_size_MHz": 0.776, "highest_NQR_line_MHz": 0.388}, "Nb": {"Vzz_1e21_V_per_m2": -0.81, "asymmetry": 0.0, "isotope": "93Nb", "quadrupole_coupling_size_MHz": 6.27, "highest_NQR_line_MHz": 1.05}, "O": {"Vzz_1e21_V_per_m2": -4.7, "asymmetry": 0.0, "isotope": "17O", "quadrupole_coupling_size_MHz": 2.91, "highest_NQR_line_MHz": 0.873}, "F1": {"Vzz_1e21_V_per_m2": 2.35, "asymmetry": 0.0}, "F2": {"Vzz_1e21_V_per_m2": 5.43, "asymmetry": 0.27}}}, "structure": {"cell": {"a": 6.135, "c": 8.543}, "sites": [["Rb", "4b", 0, 0.5, 0], ["Na", "2a", 0, 0, 0.2457], ["Nb", "2a", 0, 0, 0.765], ["O", "2a", 0, 0, 0.9728], ["F", "2a", 0, 0, 0.5152], ["F", "8c", 0.2377, 0.2377, 0.7389]], "relaxed_in": "r²SCAN", "starting_structure": "a calculated one from the Open Quantum Materials Database"}, "ground_state": {"method": "r²SCAN", "program": "dft", "energy_above_hull_meV_per_atom": 5, "magnetic_order": "antiferromagnetic", "kind_of_order_is_decided_in_this_method": false}, "notes_on_the_results": {"notes": ["The remaining notes are on the crystal's structure and ground state.", "The magnetic order is undecided, since the lowest states are too close to rank with confidence.", "The gap depends on the order: in r²SCAN and on the same k-points, another state, with a net moment of 1.0 μB per formula unit, has a gap that is 0.06 eV narrower.", "Without a U, the gap in r²SCAN of a compound with moments on an open d shell can be several times too narrow."]}, "run_times": {"this_property": ["r²SCAN single point with electric field gradients (20 atoms, 108 k-points, spin-polarised): 41 s on 16 vCPUs (Intel Xeon)."]}}